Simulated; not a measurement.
{"formula": "Ba2Ge3Si", "space_group": "Fmmm", "property": "plasma frequency and Fermi velocity", "method": {"name": "r²SCAN", "program": "The DFT code and BoltzTraP2 26.3.1", "known_error": "In our tests on 28 metals, its plasma frequencies missed the measured ones by 13% in the median and were mostly too high, most of all in the magnets Fe and FeSn, at 1.7 and 2.6 times the measured."}, "notes": ["BoltzTraP2 interpolated the bands from 724 irreducible k-points. The sums over the Fermi surface are at 300 K, without spin–orbit coupling. The plasma frequency is Drude's, unscreened. All electrons are taken to have one mean free path λ, which isn't calculated. Correlations that make electrons heavier are left out."], "values": {"plasma_frequency_eV": 3.14, "rms_fermi_velocity_1e5_m_per_s": 5.26, "resistivity_times_mean_free_path_1e-16_ohm_m2": 28.1, "lowest_plasma_frequency_eV": 2.22, "highest_plasma_frequency_eV": 3.57, "resistivity_times_mean_free_path_along_best_axis_1e-16_ohm_m2": 21.1, "resistivity_times_mean_free_path_along_worst_axis_1e-16_ohm_m2": 54.2}, "structure": {"cell": {"a": 9.084, "b": 9.79, "c": 15.1}, "sites": [["Ba", "8f", 0.25, 0.25, 0.25], ["Ba", "8h", 0, 0.2405, 0], ["Ge", "8i", 0, 0, 0.1735], ["Ge", "16n", 0.2328, 0, 0.414], ["Si", "8i", 0, 0, 0.3355]], "relaxed_in": "r²SCAN", "starting_structure": "a calculated one from the Alexandria database"}, "ground_state": {"method": "r²SCAN", "program": "dft", "energy_above_hull_meV_per_atom": 85, "magnetic_order": "none"}, "notes_on_the_results": {"notes": ["The plasma frequency is 3.57 eV along c, 3.46 along a and 2.22 along b, with a root mean square of 3.14. On their own k-mesh, these sums have 0.38 states per eV and atom at the Fermi level.", "The resistivity times λ is 21.1 × 10⁻¹⁶ Ω m² along c, 24.5 along a and 54.2 along b, with a harmonic mean of 28.1."]}, "run_times": {"this_property": ["r²SCAN single point with band energies, 7 runs (12 atoms, 147 k-points): from 10 s (bands at 45 k-points) to 45 s (bands at 724 k-points) on 16 vCPUs (AMD EPYC), summing to 3.1 min.", "BoltzTraP2, band interpolation and Boltzmann transport, 4 runs (12 atoms, 6 bands): from 4 s (273 irreducible k-points) to 9 s (724 irreducible k-points) on 4 vCPUs (AMD EPYC), summing to 23 s.", "Together these used 52 vCPU-minutes."]}}